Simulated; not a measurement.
{"formula": "Ca3Ge2P4", "space_group": "P2_1/c", "property": "point defect", "of": {"defect": "C on P's site", "site": ["P", "4e", 0.0367, 0.6852, 0.224]}, "method": {"name": "HSE06 supercell at one k-point, with the atoms held where r²SCAN left them after a search in PBEsol, and corrected for its size", "program": "VASP 6.6.1, with our DFT code for the band gap and the permittivities, and pydefect 0.10.1 for the correction", "known_error": "Only two deep acceptors' levels were checked, which were 0.06 and 0.13 eV deeper than measured; it binds localised holes less deeply than our study in r²SCAN, by up to 2 eV in the widest gaps."}, "notes": ["Only the nearest neighbours are listed, so longer bonds may be left out."], "caution": "Some of these results are doubtful; see the notes after them.", "values": {"host_band_gap_eV": 1.38, "stable_charges": [1, 0, -1], "further_charges_may_be_stable": true, "transition_levels": [{"charges": "+1/0", "above_valence_band_eV": 0.1, "below_conduction_band_eV": 1.27}, {"charges": "0/-1", "above_valence_band_eV": 0.14, "below_conduction_band_eV": 1.23}]}, "structure": {"cell": {"a": 7.127, "b": 17.474, "c": 7.056, "beta": 111.73}, "sites": [["Ca", "4e", 0.2157, 0.1831, 0.0117], ["Ca", "4e", 0.2571, 0.0607, 0.5115], ["Ca", "4e", 0.2622, 0.5596, 0.5043], ["Ge", "4e", 0.2092, 0.6259, 0.0303], ["Ge", "4e", 0.3187, 0.742, 0.9158], ["P", "4e", 0.0049, 0.5592, 0.7502], ["P", "4e", 0.0367, 0.6852, 0.224], ["P", "4e", 0.4905, 0.1974, 0.7731], ["P", "4e", 0.4998, 0.5661, 0.2448]], "relaxed_in": "r²SCAN", "starting_structure": "a measured one from the Crystallography Open Database"}, "ground_state": {"method": "r²SCAN", "program": "our DFT code", "energy_above_hull_meV_per_atom": 0, "magnetic_order": "none"}, "notes_on_the_results": {"notes": ["Charges from +1 to −1 were calculated, in a supercell of 108 atoms whose images lie 11.7 Å apart. There, at one mean-value k-point, away from Γ, VASP relaxed twelve defect structures with PBEsol, and then, with r²SCAN, the best at each charge that the defect held. A relaxation stops, often at its first step in the second functional, once it is predicted to gain under 4 meV more in the first or 8 meV in the second, and that gain is counted. One that runs out of steps may have up to 50 meV left. The size correction (after Kumagai and Oba) uses a static permittivity of 15.0 to 16.5 by axis. Of three sites it is on the one that is lowest at a charge of −1, by 0.06 and 0.62 eV in PBEsol. Its other charges were started only there, and on another site its levels may differ. Of the four sites that P has, only three were calculated.", "VASP then ran HSE06 on four of the defect's structures and on the perfect cell, with the atoms held. Those are the states that were stable in r²SCAN or might become so, and the hybrid hasn't tested any other charge. The valence-band top is the perfect cell's highest level, moved by r²SCAN's step from its k-point to the true top, and the gap of 1.4 eV is HSE06's by our DFT code.", "As the Fermi level rises through the gap, the defect's charge goes from +1 to 0, then −1. (+1/0) lies 0.10 eV above the valence-band top and 1.27 eV below the conduction-band bottom. (0/−1) lies 0.14 eV above the valence-band top and 1.23 eV below the conduction-band bottom.", "Counting from the valence-band top, the study from r²SCAN's energies, in the same gap, has (0/−1) at 0.15 eV. That study's energy at a charge of 0 isn't plain r²SCAN's, whose self-interaction tends to spread a carrier. The trapped hole's energy is taken from its orbital, as calculated in the same structure without that carrier.", "At a charge of −1, it has 2 Ge at 1.98 to 2.01 Å, where P had 2 Ge at 2.34 to 2.39 Å. At a charge of 0, with one unpaired electron and 50% of the atoms' spin on one C, it has 2 Ge at 2.00 Å, where P had 2 Ge at 2.34 to 2.39 Å. At a charge of +1, it has 2 Ge at 1.95 to 2.00 Å and 1 P at 1.99 Å, where P had 2 Ge at 2.34 to 2.39 Å, and lies 1.4 Å off the site.", "No starting structure put a second hole into the first one's distortion, so a state with two may lie lower than any here, which would deepen its level or add one.", "The charge 0 is stable by only 0.02 eV, which is within this method's error, so it may not be stable at all. The level (+1/0) lies so near the valence-band top that the charge +1 may not be stable.", "The remaining notes are on the crystal's structure and ground state.", "At its size, the gap in r²SCAN is typically 20 to 40% too narrow, by our tests, and can be under half the real one."]}, "run_times": {"this_property": ["Our DFT code, r²SCAN single point (36 atoms, 12 k-points): 24 s on 4 vCPUs (AMD EPYC).", "Our DFT code, HSE06 single point (36 atoms, 12 k-points): 3.9 min on 32 vCPUs (AMD EPYC).", "Our DFT code, r²SCAN single point with band energies (36 atoms, 24 k-points, bands at 4 k-points): 21 s on 16 vCPUs (AMD EPYC).", "Our DFT code, r²SCAN DFPT Γ-point phonons, permittivity and Born charges with their ground state (36 atoms, 30 k-points, further k-points of its own for the field's response): 10 min on 16 vCPUs (AMD EPYC).", "pydefect, finite-size charge corrections, 28 runs: 2 to 6 s each on 4 vCPUs, summing to 85 s.", "Its runs, timed or not, include those on the perfect crystal, and the semilocal search for the defect's structures."]}}